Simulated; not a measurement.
{"formula": "Ga2PoS4", "space_group": "I4/m", "property": "relaxed structure and formation energy", "method": {"name": "r²SCAN", "program": "our DFT code", "known_error": "On compounds other than oxides and halides in our tests, it missed measured formation enthalpies by 0.06 eV per atom and volumes by 1.6% on average."}, "notes": ["A learned potential took the relaxation's first steps, and DFT finished it. No distortion of lower symmetry was looked for, except any that an order of spins or orbitals brings, so the crystal may be unstable against one.", "The values with spin–orbit coupling rest on a further run, with no atom moved. All the others leave it out. In our tests on six compounds, our DFT code and VASP differed by 0.01 eV per atom on average in the coupling's effect on the formation energy.", "The hull is built from a list of measured and predicted phases of these elements, in the same method. Most of those were relaxed by a learned potential and then loosely by DFT, which in a few left the potential's cell as it was.", "Without spin–orbit coupling, which lowers free atoms of Tl, Pb, Bi and Po, the cohesive energy is too high.", "The density takes Po's mass number as 209.", "Our list of phases has no other structure of this formula, so none was compared.", "Nearly all the compounds of Po from which the hull is built are copies of like elements' compounds, so a missing competing phase is likelier than usual.", "Polonium has no stable isotope, so this crystal is radioactive."], "caution": "Some of these results are doubtful; see the notes after them.", "structure": {"cell": {"a": 7.518, "c": 6.154}, "sites": [["Ga", "4d", 0, 0.5, 0.25], ["Po", "2a", 0, 0, 0], ["S", "8h", 0.155, 0.3341, 0]], "relaxed_in": "r²SCAN", "before_relaxation": {"source": "a guess, made by putting other elements into another crystal's structure, with its cell estimated from like compounds, by learned potentials and a fit to DFT's volumes", "space_group": "I4/m", "cell": {"a": 7.474, "c": 6.161}, "sites": [["Ga", "4d", 0, 0.5, 0.25], ["Po", "2a", 0, 0, 0], ["S", "8h", 0.1588, 0.3352, 0]]}}, "values": {"formation_energy_eV_per_atom": -0.612, "energy_above_hull_meV_per_atom": 0, "cohesive_energy_eV_per_atom": 3.42, "band_gap_eV": 2.01, "gap_is_direct": false, "least_direct_gap_eV": 2.33, "density_g_per_cm3": 4.55, "volume_Å3_per_atom": 24.85, "magnetic_order": "none", "formation_energy_with_spin_orbit_eV_per_atom": -0.625, "band_gap_with_spin_orbit_eV": 2.1, "least_direct_gap_with_spin_orbit_eV": 2.44, "dimensions_of_bonding": 3, "is_polar": false, "nearest_neighbours_Å": {"Ga–S": 2.3, "Po–S": 2.77}, "neighbours": {"Ga": "4 S at 2.30 Å [GaS₄ tetrahedron, angles 96 to 117°]", "Po": "4 S at 2.77 Å [PoS₄ square]", "S": "2 Ga at 2.30 Å (84° apart) and 1 Po at 2.77 Å"}, "shortest_distances_of_other_pairs_Å": {"Ga–Ga": 3.08}, "lowest_mixture_of_other_formulas": [{"formula": "Ga2S3", "space_group": "Cc", "share_of_atoms": 0.714, "formation_energy_eV_per_atom": -0.813, "structure_is_from": "the Materials Project"}, {"formula": "Po", "space_group": "P3_221", "share_of_atoms": 0.143, "formation_energy_eV_per_atom": -0.033, "lies_below_the_elements_reference": true, "structure_is_by_analogy": true}, {"formula": "S", "share_of_atoms": 0.143}], "energy_above_that_mixture_meV_per_atom": -27}, "notes_on_the_results": {"notes": ["Through its 4 S, Ga shares edges with 2 Ga, and corners with 4 Po. Through its 4 S, Po shares corners with 8 Ga.", "The formation energy is relative to α-Ga, simple cubic Po and orthorhombic S₈.", "The relaxed crystal is itself among the listed phases, one built by analogy with a form of Ga₂TeS₄.", "No moments survive from a start with parallel spins.", "The band gap is indirect, from a point near k = (0, 0, 0.49) to a point near k = (0.23, 0.19, 0). The least direct gap lies at a point near k = (0.31, 0.23, 0). Here k is in the reciprocal axes of the conventional cell.", "Spin–orbit coupling narrows the gap in r²SCAN little, if at all. In our tests on such compounds of Pb, Bi or Po, that gap was typically 20 to 30% narrower than HSE06's, which may itself be too wide."]}, "run_times": {"relaxation_and_ground_state": ["The learned potential PET-MAD, first guess at the structure, which DFT may not use (7 atoms): 14 s on 4 vCPUs (AMD EPYC).", "Our DFT code, r²SCAN single point, 3 runs (7 atoms): from 4 s (32 k-points) to 16 s (45 k-points, spin-polarised) on 4 vCPUs (Intel Xeon), summing to 30 s.", "Our DFT code, r²SCAN relaxation (7 atoms, 45 k-points, 7 steps): 25 s on 4 vCPUs (Intel Xeon).", "Our DFT code, r²SCAN single point with band energies, 4 runs (7 atoms, 45 k-points): from 5 s (bands at 35 k-points) to 12 s (bands at 55 k-points) on 4 vCPUs, summing to 29 s.", "Our DFT code, r²SCAN+SOC single point with band energies (7 atoms, 32 k-points, bands at 11 k-points): 42 s on 4 vCPUs (Intel Xeon).", "Together these used 9.3 vCPU-minutes."]}}